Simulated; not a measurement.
{"formula": "BaNiZn3", "space_group": "Cmcm", "property": "orbital make-up of the electronic states", "method": {"name": "r²SCAN, with Löwdin's projections of the states", "program": "our DFT code", "known_error": "In our tests on 61 crystals, our DFT code and VASP agreed within 0.05 eV on a centre and 1 point on a share nine times in ten, but another choice of orbitals often changes a share by 10 to 60% of itself, and typically moves a centre by 0.1 eV, or by 0.3 for an early metal's d and 0.7 for a metal's p."}, "notes": ["Our DFT code projects the states on free atoms' orbitals, made orthogonal by Löwdin's method, and our own script averages over energy, so counts and shares are approximate.", "A shell's centre is the mean energy of the middle 80% of its filled states, over all its element's atoms, and its marks are the means around their 10% and 90% points. Its count includes its share of the bonds, so a formally empty shell has one too.", "In our tests against measurement (in arXiv:1505.05245 and arXiv:2007.11150), r²SCAN put the d states of Zn and Cd 1.6 to 3.2 eV too high.", "Energies are from the Fermi level, and states are counted down to −12 eV, or −17 for Ba 5p and Zn 3d. A shell may have gaps between its marks, so its centre is a mean and needn't be a level. Weight in a distant band can pull a mark far out, and the centre too.", "Densities of states are of both spins, and are converged to about 5%, except beside narrow peaks and in dips. Those at the Fermi level are averaged over about 0.1 eV, so beside a steep edge they take in its tail.", "The rest of the states lies in shells that aren't named, such as most elements' outer s, or in no orbital, as between the atoms. Most metals' empty p shells aren't projected on, so their neighbours' counts and shares take in part of that weight.", "The empty d shell of Ba is projected on for the shares, and not for the counts.", "The d shell of Ba is wide enough to take in part of the neighbours' states, so its weight at the Fermi level can be too high.", "These states are calculated without spin–orbit coupling, which would split Ba 5p."], "caution": "The crystal's structure or ground state is in some doubt; see the notes after the results.", "values": {"filled_shells": {"Ba 5p": {"electrons_per_atom": 6.0, "centre_eV": -13.86, "lower_mark_eV": -14.4, "upper_mark_eV": -13.3}, "Ni 3d": {"electrons_per_atom": 9.1, "centre_eV": -1.64, "lower_mark_eV": -2.8, "upper_mark_eV": -0.8}, "Zn 3d": {"electrons_per_atom": 10.0, "centre_eV": -7.34, "lower_mark_eV": -7.7, "upper_mark_eV": -7.0}}, "states_at_the_fermi_level_per_eV_per_atom": 0.39, "mean_states_per_eV_per_atom_in_ranges_from_the_fermi_level": {"−1.5 to 0 eV": 0.79, "−0.3 to 0 eV": 0.43, "0 to 0.3 eV": 0.41, "0 to 1.5 eV": 0.46}, "shares_at_the_fermi_level_percent": {"Ba 5d": 40, "Ni 3d": 21, "Zn 3d": 1, "the rest": 38}, "states_at_the_fermi_level_per_eV_per_atom_of_its_element": {"Ba 5d": 0.79, "Ni 3d": 0.41, "Zn 3d": 0.007}}, "structure": {"cell": {"a": 6.577, "b": 11.478, "c": 5.184}, "sites": [["Ba", "4c", 0, 0.392, 0.25], ["Ni", "4a", 0, 0, 0], ["Zn", "4c", 0, 0.8095, 0.25], ["Zn", "8g", 0.1991, 0.1381, 0.25]], "relaxed_in": "r²SCAN", "starting_structure": "a calculated one from the Alexandria database"}, "ground_state": {"method": "r²SCAN", "program": "our DFT code", "energy_above_hull_meV_per_atom": 70, "magnetic_order": "none"}, "notes_on_the_results": {"notes": ["Within 1.5 eV of the Fermi level the density of states, per eV and atom and averaged over about 0.1 eV, is highest (1.58) at the lower end of that range. Within 1.5 eV of the Fermi level it is lowest (0.34) at +0.90 eV.", "The remaining notes are on the crystal's structure and ground state.", "Another structure of this formula, one from Alexandria in space group Pm-3m, lies 35 meV per atom below the crystal."]}, "run_times": {"this_property": ["Our DFT code, r²SCAN single point with density of states, 2 runs (10 atoms, 252 k-points, 1,872-point k-mesh for the density of states): 21 to 36 s each on 16 vCPUs (AMD EPYC).", "Of these, the runs added for the analysis of the shells (methods run: r²SCAN) used 5.6 vCPU-minutes.", "Of these, the runs added for the analysis of the Fermi level (methods run: r²SCAN) used 9.6 vCPU-minutes.", "A calculation may also rest on runs that weren't added for it."]}}